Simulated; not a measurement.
{"formula": "BaVF6", "space_group": "C2/m", "property": "magnetic ground state among collinear orders", "method": {"name": "r²SCAN+U (U = 1 eV on V)", "program": "dft", "known_error": "On oxides and halides with a U in our tests, it told rightly whether a magnet has a net moment or is an antiferromagnet in 158 of 184, missed measured ordered moments by 0.3 μB on average, and gave an order to 10 of 11 that really have none. Its competing phases and elements may have used any of our builds. Put on one zero, their energies agreed within 0.13 meV per atom in nine of ten, but about one magnetic run in fifty ended in another state."}, "notes": ["The moments are spins alone, and a site's is that within a sphere whose radius is about 0.4 of its atom's shortest bond.", "In our tests on five chlorides and bromides, the gap in r²SCAN with a U was up to 1.5 eV too narrow. We have tested no fluoride, whose gap may be several eV too narrow.", "A U can give moments to a compound with one d electron that really has none, as it does the metal SrVO₃, and VO₂, whose ions really pair.", "With a U, an order of the d orbitals can distort a crystal far more than it really does."], "caution": "Some of these results are doubtful; see the notes after them.", "structure": {"cell": {"a": 6.439, "b": 7.445, "c": 4.817, "beta": 102.76}, "sites": [["Ba", "2a", 0, 0, 0], ["V", "2d", 0, 0.5, 0.5], ["F", "4i", 0.2284, 0, 0.577], ["F", "8j", 0.0948, 0.326, 0.7683]], "relaxed_in": "r²SCAN+U (U = 1 eV on V)", "starting_structure": "a calculated one from the Open Quantum Materials Database"}, "values": {"magnetic_order": "ferromagnetic", "kind_of_order_is_decided_in_this_method": false, "net_moment_μB_per_formula_unit": 1.0, "magnetisation_T": 0.1, "site_moments_μB": {"V": 0.78}, "list_of_orders": [{"order": "spins opposed in none of the V–V pairs at 4.82 Å and all at 4.92 Å", "energy_meV_per_magnetic_atom": -0.1}, {"order": "spins opposed in none of the V–V pairs at 4.82 Å and half at 4.92 Å", "energy_meV_per_magnetic_atom": 0.0}, {"order": "parallel spins", "energy_meV_per_magnetic_atom": 0}, {"order": "spins opposed in half of the V–V pairs at 4.82 Å and half at 4.92 Å", "energy_meV_per_magnetic_atom": 0.1}, {"order": "spins opposed in all of the V–V pairs at 4.82 Å and all at 4.92 Å", "energy_meV_per_magnetic_atom": 0.1}]}, "ground_state": {"method": "r²SCAN+U", "program": "dft", "energy_above_hull_meV_per_atom": 0}, "notes_on_the_results": {"notes": ["By their coarse meshes of k-points, the list's energies can be several meV off.", "The lowest orders that were compared lie within 1 meV per magnetic atom of each other, so in this method the crystal would order only below about 10 K, if at all, unless other pairs of spins couple more strongly.", "The crystal's relaxation began in space group R-3m with 8 atoms in the primitive cell, and didn't keep that symmetry.", "The magnetic order is undecided, since the lowest states are too close to rank with confidence. One of them has opposed spins and no net moment, and the values are for another.", "No state is clearly lower than this one, of those found from eight collinear starts. The list's distances and energies, per V, are from rougher runs with fewer k-points, on the structure relaxed from parallel spins. With the full k-points, and relaxed only where that promised a gain, the best other state lies 0.1 meV per V lower. That is so slight that parallel spins are shown by convention. The gap depends on the order: in r²SCAN+U and on the same k-points, another state, with opposed spins and no net moment, has a gap that is 0.11 eV wider. The list leaves out further states, from +0.2 up.", "The electrons with a U may settle in several states, and this is the lowest that a search found in this cell. The orbitals with a U have less symmetry than the starting structure, and the atoms were free to follow."]}}